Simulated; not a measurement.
{"fragment": "HCl", "formula": "HCl", "covered_by": "Si*, 16 in the cell, or 15.3 a nm²", "face": "δ-Ni₂Si(100)", "about": "Part of a network of reactions for the thermal atomic layer deposition of Ni2Si on itself. The slab was cut from the crystal at rev-vdW-DF2's lattice (a = 5.016, b = 3.715, c = 7.040 Å), and is 6.9 Å thick, with its lowest 44% of atoms held and Ni outermost. In rev-vdW-DF2 it had the lowest surface energy, by only 1 to 3%, of 57 endings of 9 low-index faces that aren't polar, each in its smallest cell, at chemical potentials midway between those of the film's equilibria with its two neighbouring solids. In rev-vdW-DF2's tests of this slab with Cl, CO and an adatom, a finer k-mesh than the energies' moved an energy of adsorption by up to 0.007 eV (0.5%), a wider cell (where the site was the same) by 0.009 eV (0.7%), and more held layers by 0.07 eV (5.0%), where the percentages are of those energies' mean size. The film is taken to be this form of the crystal, though it may grow in another, or be amorphous.", "method": "Plane-wave PAW DFT in our DFT code. rev-vdW-DF2 made the structures and vibrations, from starts that learned potentials proposed, and r²SCAN+rVV10, optB88-vdW and RPBE are single points on those structures. optB88-vdW is close kin to rev-vdW-DF2, so their agreement shows little. RPBE has no dispersion, so it binds large fragments too weakly, to the slab and to each other. A star marks what is adsorbed. Energies are electronic, with no zero-point energy unless they say so. PET-MAD ran with D3 dispersion. The slab is Ni48Si24, with its lowest 32 atoms held, in a cell of 1.05 nm² by 25 Å, with a dipole correction. Its k-mesh is 2×2 shifted for structures and 3×3 for energies, which are extrapolated from a Gaussian smearing of 0.2 eV. Each energy had a search for lower electronic states. rev-vdW-DF2's also tested for a magnet, and the other methods have spin only where it found one. In a bond or a structure the slab's atoms are marked (s) and the layer's (l), and z is from the slab's highest atom under the layer alone. Atoms count as bonded within 1.22 times the sum of their covalent radii plus 0.1 Å, and hollows of different stacking aren't told apart. Wavenumbers are with the slab held still, so by the reduced mass the stretch of a bond to one of its atoms is too low, by up to about half where that atom is much the lighter. The layer is held still too, so the stretch of a heavy atom's bond to one of its light atoms can be several times too low. The layer serves as the surface. Its atoms stay near their places in the lowest arrangement found in which all touch the slab, and none of the slab's moves by over about 1.8 Å. Each energy is taken against that layer alone. Whatever the equation names is added to the whole layer. Whether such a layer would form, or last at a process's temperature, isn't tested here.", "the_layer_alone_in_rev-vdW-DF2": {"copies_by_their_bonds": {"Si to 3 Ni and 2 Si": 5, "Si to 1 Ni": 4, "Si to 2 Ni": 3, "Si to 2 Ni and 1 Si": 2, "Si to 3 Ni and 3 Si": 1, "Si to 3 Ni": 1}, "contacts_of_bonding_length_between_copies": {"Si–Si": 23}}, "known_errors": ["Against 9 binding energies of H, O and small molecules on Ru, Rh and Ir, derived from measurements, the mean absolute error was 0.33 eV (29% of the mean size) in rev-vdW-DF2, 0.49 (43%) in r²SCAN+rVV10, 0.33 (29%) in optB88-vdW and 0.29 (25%) in RPBE. In rev-vdW-DF2, all of them were too strong. RPBE's error is mostly that of NH₃ and two alkanes, which it binds too weakly or not at all. In rev-vdW-DF2, 7 differences between them of over 0.2 eV (0.61 on average) were 25% off, and 100% had the right sign. So rev-vdW-DF2 missed our pass mark (0.2 eV and 25%, with differences under 50% off and 85% right in sign). Trends between faces are barely tested. No measured case had a halogen, a precursor or a large ligand, or was on Mo or a compound.", "That check is of clean faces. Among spectators only two values were checked, water's binding among O on Ru and CO's barrier to burning among O on Rh (with 0.44 of a layer, against the measured 0.5), and the mean absolute error was 0.18 eV (20% of the mean size) in rev-vdW-DF2, 0.33 (37%) in r²SCAN+rVV10, 0.18 (21%) in optB88-vdW and 0.27 (30%) in RPBE. These are too few for a pass.", "A lower arrangement may exist. A fragment that is no step's reactant has seldom had such a start.", "Of 161 random states and tops on covered faces, a search twice as long from another seed found one lower by over 0.1 eV for 29 (18%), by 1.12 eV at most, and only a higher one for 25. It found one for 1 of the 2 that had none.", "In 14 random cases with no spin in the narrower cells, VASP's r²SCAN+rVV10 gave the saddles' heights over their two ends within 0.008 eV of this program's on average (1.0% of their mean size), and 0.04 eV at worst."], "search": "The learned potential PET-MAD relaxed 32 starts, and then 16 changes to the lowest. Another learned potential relaxed the lowest again, with more starts. DFT relaxed 5 of the proposed structures.", "reaction": "HCl(g) → HCl*", "its_energy_eV": {"covered": {"rev-vdW-DF2": -0.36, "r²SCAN+rVV10": -0.36, "optB88-vdW": -0.4, "RPBE": 0.02, "range": "0.42 eV, 147% of their mean size (0.04 eV without RPBE)", "signs": "too near zero to tell"}, "clean": {"rev-vdW-DF2": -0.49, "r²SCAN+rVV10": -0.6, "optB88-vdW": -0.49, "RPBE": -0.12}}, "rise_from_the_clean_face_eV": {"rev-vdW-DF2": 0.12, "r²SCAN+rVV10": 0.24, "optB88-vdW": 0.08, "RPBE": 0.13, "range": "0.16 eV, 112% of their mean size (0.16 eV without RPBE)", "signs": "agree"}, "in_rev-vdW-DF2": {"bonded": "no bond to the slab", "bonded_on_the_clean_face": "Cl to 1 Ni", "bonds_to_the_slab_Å": "none, and the nearest contact is 2.27 Å", "own_bonds_Å": {"Cl1–H2": 1.34}, "bader_charge_e": -0.09, "bader_charges_e": {"Cl1": -0.36, "H2": 0.26}, "work_function_eV": {"the_layer_alone": 4.84, "with_it": 4.98}, "wavenumbers_cm-1": "26 60 84 399 458 2124", "structure_Å": "Cl1 0.00 0.00 4.03; H2 0.90 0.88 3.56"}, "notes": ["HCl* is bound differently on the clean face (Cl to 1 Ni), so the two faces' values are of unlike states."], "doubts": ["Some of these results are doubtful; see the notes after them."], "notes_on_the_results": {"doubts": ["In rev-vdW-DF2 1 of 5 starts of HCl* on the clean face didn't stay as they were. The lowest of those became Cl* + H*, 0.93 eV below the given state, which may be short-lived."]}, "run_times": ["a search for a fragment's layers with the learned potential PET-MAD (97 atoms): 3,870 s on 16 vCPUs (AMD EPYC).", "anneals by molecular dynamics, and relaxations with a learned potential, and not DFT (88 atoms): 92 s on one shared H100.", "relaxations with a learned potential, and not DFT, 2 runs (88 to 90 atoms): 1 to 9 s each on one shared H100.", "rev-vdW-DF2 relaxation of a slab in our DFT code, 9 runs (88 to 90 atoms): 44 to 289 s each on 16 vCPUs (AMD EPYC, Intel Xeon).", "rev-vdW-DF2 single point on a slab in our DFT code, with a search for lower electronic states, 4 runs (88 to 90 atoms): 24 to 1,283 s each on 16 vCPUs (AMD EPYC, Intel Xeon).", "a search for a fragment's poses with the learned potential PET-MAD (90 atoms): 182 s on 16 vCPUs (AMD EPYC).", "r²SCAN+rVV10 single point on a slab in our DFT code, with a search for lower electronic states, 2 runs (88 to 90 atoms): 176 to 180 s each on 16 vCPUs (AMD EPYC).", "optB88-vdW single point on a slab in our DFT code, with a search for lower electronic states, 2 runs (88 to 90 atoms): 46 to 47 s each on 16 vCPUs (AMD EPYC).", "RPBE single point on a slab in our DFT code, with a search for lower electronic states, 2 runs (88 to 90 atoms): 42 to 56 s each on 16 vCPUs (AMD EPYC).", "rev-vdW-DF2 force constants of an adsorbate by finite differences in our DFT code (90 atoms): 1,024 s on 16 vCPUs (Intel Xeon)."]}